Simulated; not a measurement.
{"property": "core-level binding energies and their shifts (XPS)", "surface": "hydroxylated wurtzite ZnO(0001), with 5.6 bridging OH per nm²", "species": "What this step leaves on the surface.", "step": "Co-reactant's ligand exchange, on hydroxylated wurtzite ZnO(0001), with 5.6 bridging OH per nm²: first SnMe₄ binds at O–H and loses Me as CH₄; and in this step H₂O replaces the grafted group's Me with OH, releasing CH₄", "equation": "O–SnMe₃* + H₂O → O–SnMe₂(OH)* + CH₄", "notation": "A star marks what is bound to the surface. The atoms before a grafted atom count the surface's hydrogens that its ligands have taken, and it may be bonded to more. Me is methyl.", "molecules": ["SnMe₄, tetramethyltin", "H₂O, water", "CH₄, methane"], "structure_from": "r²SCAN+rVV10 in our DFT code relaxed it, after a search with a learned potential. In that functional the step's energy is -1.25 eV, where a negative one is downhill. That doesn't show that the step occurs, and the product may have lower forms.", "series": ["Core levels after a step on several surfaces: first SnMe₄ binds at X–H and loses Me as CH₄; and in this step H₂O replaces the grafted group's Me with OH, releasing CH₄, changing the surface", "Core levels after a step on hydroxylated wurtzite ZnO(0001), with 5.6 bridging OH per nm²: first SnL₄ binds at O–H and loses L as HL; and in this step H₂O replaces the grafted group's L with OH, releasing HL, changing the ligand L"], "slab": "The slab was cut from the bulk crystal, with 4 bilayers, of which the lowest 2 are held. It has one OH for every two top Zn, at places that were sought with the learned potential PET-MAD and ranked in r²SCAN+rVV10. Its back has H on half of the O, which fills its bands. Here its cell has 55 O, 48 Zn, 18 H, Sn and 2 C in all, on 1.08 nm², which makes 0.92 of the added species per nm². The slab is undoped, so the field of the crystal's spontaneous polarisation isn't screened by carriers.", "definition": "A binding energy is the energy that takes one electron out of that atom's core shell, with the other electrons relaxed and the nuclei held, as in the main line of an X-ray photoelectron spectrum (XPS). It counts from the clean face's vacuum level, with the substrate's own lines held where they are on the clean face, as spectra are aligned in practice. A measured spectrum counts from the sample's Fermi level, and so lies several eV lower, so it's the distances between the lines here, the substrate's included, that compare with one. A shift is this line less the other, so that a positive one is a higher binding energy. Its initial-state part is the change in the depth of the shell's Kohn–Sham level without a hole, and its final-state part is the rest, which is negative where the hole is better screened. Satellites, multiplets and vibrations are left out.", "method": "Plane-wave PAW DFT in VASP 6.6.1, in r²SCAN, HSE06 and PBEsol, all on that one structure, with a cutoff of 450 eV, real-space projectors, Gaussian smearing of 0.05 eV, the Γ point, and the Coulomb kernel cut off across the vacuum. The PAW files are O, Zn, H, Sn_d and C. Each energy is the difference of two self-consistent total energies, with and without the hole (ΔSCF). The hole is spherical and has no spin, and the rest of the core is frozen. The runs have no spin. The electron leaves the slab. Our own classical correction turns the thin slab, with a hole in every cell, into a thick solid with one hole. It treats the hole as a charge in a layered dielectric (after Komsa and Pasquarello, Phys. Rev. Lett. 110, 095505, 2013), whose permittivity is the slab's own answer to a field in r²SCAN. With a hole the bands' fillings are held, with few or no empty bands, so VASP's warnings of too few bands and of their order are expected. The energy is minimised until a step gains under 3 meV, or for at most 16 steps (twice, if those still gain over 30), in PBEsol from the ground state's orbitals, and then in each other functional from the last one's. That aims at the state which grows out of the ground state, though where the hole pulls an empty level down, electrons can drift into it. Charges are Bader's, from critic2, and count the hole's own. They're only a rough guide to a shift, since a hole makes its atom's basin swell, and the border between two atoms of one element moves easily. So a species' gain of Bader electrons overstates what the hole draws from the slab, most of all where its atom is bonded to the surface. A bond here is a distance within about 0.4 Å of the sum of two covalent radii.", "scale": "The calculation gives only differences, so each functional is made to match one measured line of each element, which no shift depends on: Sn 3d5/2 at 484.9 eV from the Fermi level in white tin (as given by the X-Ray Data Booklet), with HSE06 made to match r²SCAN on SnMe4 gas instead; O 1s at 539.9 eV in H2O gas (as given by Ozaki et al., 2016); C 1s at 290.84 eV in CH4 gas (as given by Wang and Chong, 2025); Zn 2p3/2 at 1021.8 eV from the Fermi level in zinc (as given by the X-Ray Data Booklet), with HSE06 made to match r²SCAN on ZnMe2 gas instead. ", "known_errors": "Our lab check was on OH, water and small molecules on oxides, half of them on TiO₂. r²SCAN missed 14 measured shifts between two lines of one element in one sample by 0.30 eV on average, or 11% of their mean size (HSE06 by 0.31 eV and PBEsol by 0.29 eV), and by 1.1 at most, and had the right sign in 14 of the 14 of 0.2 eV or more. It missed 4 distances between lines of unlike elements by 0.34 eV on average, or 0.16% (HSE06 by 0.26 eV and PBEsol by 0.53 eV), and by 0.5 at most. That met our own marks. It had no case like this one, with such a species on this sort of substrate, so these values' errors may be larger. The scale of Sn and Zn is set in a metallic crystal, and carries over to other materials less well. On such scales r²SCAN's binding energies of gases were off from measurements by -0.1 to +0.1 eV for Sn, -1.2 to -0.3 eV for Ti, -1.1 to -0.3 eV for Cr, +0.3 to +0.4 eV for Fe and +0.2 to +0.9 eV for Co (at most 0.3%), and no other element was tested. A distance between such a line and another element's has that error too, and shifts between like compounds should be surer. On the molecules by which we chose the PAW files, r²SCAN's shifts differed on average from those of all-electron PySCF, whose whole core relaxes, by 0.03 eV for Sn (1%; 5 molecules; 0.17 eV in the final-state part alone), 0.03 eV for O (2%; 8 molecules; 0.05 eV in the final-state part alone), 0.05 eV for C (1%; 10 molecules; 0.03 eV in the final-state part alone) and 0.14 eV for Zn (6%; 3 molecules; 0.29 eV in the final-state part alone). In tests on a few insulators and semiconductors, a line moved by 0.03 eV on average and 0.16 at most with the holes twice as far apart, at the same coverage (21 holes, in PBEsol); by 0.03 eV on average and 0.10 at most with a thicker slab (9 holes, in PBEsol); by 0.01 eV on average and 0.08 at most with a finer k-mesh (15 holes, in PBEsol); by 0.03 eV on average and 0.13 at most with a cutoff of 600 eV and exact projectors (9 holes, in r²SCAN). Between our thin slabs of one compound, the distance of the substrate's own lines from each other varies by up to about 0.4 eV (0.7 in SrTiO₃). No shift of a surface species from a free molecule was checked against measurements, and such a one also has the error of the face's vacuum level. The lines are for this coverage, and include the field of the species in the other cells. In three PBEsol tests outside metals, a quarter of the coverage moved a line by 0.14 to 0.37 eV, or 14 to 27% of the species' change to the vacuum level. A line also depends on its structure: bonds 0.02 Å shorter moved one molecule's Hf 4f by 0.22 eV.", "substrate": {"about": "Its own lines are of a hole on one atom near the clean slab's middle, which is only 5 Å under its outermost atoms, moved by their initial-state shifts to the mean of that element's atoms there.", "doubt": "This polar slab has a field of its own, which tilted the inner levels by about 0.14 eV a bilayer in a PBEsol test of one ending. That lowers the top's lines against the substrate's own by roughly 0.2 eV, which isn't taken out, and can be most of a shift.", "binding_energy_eV": {"Zn 2p3/2": {"r²SCAN": 1024.07, "HSE06": 1024.06, "PBEsol": 1024.09}, "O 1s": {"r²SCAN": 533.28, "HSE06": 533.11, "PBEsol": 533.52}}, "standard_deviation_of_those_atoms'_levels_in_r²SCAN_eV": {"Zn": 0.13, "O": 0.07}, "electronic_permittivity_in_the_slab's_middle_in_r²SCAN": 4.6, "change_of_the_vacuum_level_from_the_clean_face's_in_r²SCAN_eV": 0.46}, "lines": [{"line": "Sn 3d5/2", "atom": "Sn1", "which_is": "Sn in C2H7OSn, bonded to O and 2 C, and to O of the surface", "atoms_like_it_with_itself": 1, "bond_lengths_ang": {"O": [2.02], "C": [2.14, 2.14], "surface O": [1.95]}, "height_over_the_clean_face's_outermost_heavy_atom_ang": 1.7, "binding_energy_eV": {"r²SCAN": 489.95, "HSE06": 490.04, "PBEsol": 489.8}, "shifts": [{"from": "free SnMe4's Sn bonded to 4 C", "eV": {"r²SCAN": -1.33, "HSE06": -1.24, "PBEsol": -1.38}, "initial-state_part_in_r²SCAN_eV": -0.31, "final-state_part_in_r²SCAN_eV": -1.02}], "in_r²SCAN": {"bader_charge_without_and_with_the_hole_e": [1.92, 2.12], "species'_gain_of_bader_electrons_with_the_hole": 0.3, "correction_for_the_hole's_images_already_included_eV": 3.33}}, {"line": "O 1s", "atom": "O2", "which_is": "O in C2H7OSn, bonded to H and Sn, and to Zn of the surface", "atoms_like_it_with_itself": 1, "bond_lengths_ang": {"H": [1.03], "Sn": [2.02], "surface Zn": [2.03]}, "hydrogen_bonds": ["donated to O, 1.53 Å from the H"], "height_over_the_clean_face's_outermost_heavy_atom_ang": 0.7, "binding_energy_eV": {"r²SCAN": 534.46, "HSE06": 534.44, "PBEsol": 534.51}, "shifts": [{"from": "the substrate's own line", "eV": {"r²SCAN": 1.19, "HSE06": 1.32, "PBEsol": 0.98}, "initial-state_part_in_r²SCAN_eV": 0.44, "final-state_part_in_r²SCAN_eV": 0.75}, {"from": "free H2O's O bonded to 2 H", "eV": {"r²SCAN": -5.44, "HSE06": -5.46, "PBEsol": -5.39}, "initial-state_part_in_r²SCAN_eV": -1.63, "final-state_part_in_r²SCAN_eV": -3.81}], "in_r²SCAN": {"bader_charge_without_and_with_the_hole_e": [-1.32, -0.82], "species'_gain_of_bader_electrons_with_the_hole": 0.27, "correction_for_the_hole's_images_already_included_eV": 3.18}}, {"line": "C 1s", "atom": "C3", "which_is": "C in C2H7OSn, bonded to 3 H and Sn", "atoms_like_it_with_itself": 2, "bond_lengths_ang": {"H": [1.09, 1.09, 1.09], "Sn": [2.14]}, "height_over_the_clean_face's_outermost_heavy_atom_ang": 2.8, "binding_energy_eV": {"r²SCAN": 287.95, "HSE06": 288.06, "PBEsol": 287.99}, "shifts": [{"from": "free SnMe4's C bonded to 3 H and Sn", "eV": {"r²SCAN": -1.62, "HSE06": -1.55, "PBEsol": -1.68}, "initial-state_part_in_r²SCAN_eV": -0.48, "final-state_part_in_r²SCAN_eV": -1.14}], "in_r²SCAN": {"bader_charge_without_and_with_the_hole_e": [-0.47, -1.25], "species'_gain_of_bader_electrons_with_the_hole": 0.2, "range_of_the_like_atoms'_initial-state_shifts_from_this_one_eV": [0.0, 0.32], "correction_for_the_hole's_images_already_included_eV": 3.48}}, {"line": "Zn 2p3/2", "atom": "Zn4", "which_is": "surface Zn bonded to 3 O, and to O of the species", "atoms_like_it_with_itself": 1, "bond_lengths_ang": {"O": [1.95, 1.95, 1.97], "species O": [2.03]}, "height_over_the_clean_face's_outermost_heavy_atom_ang": -1.3, "binding_energy_eV": {"r²SCAN": 1024.16, "HSE06": 1024.21, "PBEsol": 1024.13}, "shifts": [{"from": "the substrate's own line", "eV": {"r²SCAN": 0.09, "HSE06": 0.15, "PBEsol": 0.04}, "initial-state_part_in_r²SCAN_eV": -0.04, "final-state_part_in_r²SCAN_eV": 0.13}], "in_r²SCAN": {"bader_charge_without_and_with_the_hole_e": [1.28, 1.87], "correction_for_the_hole's_images_already_included_eV": 2.93}}, {"line": "O 1s", "atom": "O5", "which_is": "surface O bonded to 2 Zn, and to Sn of the species", "atoms_like_it_with_itself": 1, "bond_lengths_ang": {"Zn": [2.05, 2.06], "species Sn": [1.95]}, "height_over_the_clean_face's_outermost_heavy_atom_ang": 0.2, "binding_energy_eV": {"r²SCAN": 533.15, "HSE06": 533.09, "PBEsol": 533.33}, "shifts": [{"from": "the substrate's own line", "eV": {"r²SCAN": -0.12, "HSE06": -0.02, "PBEsol": -0.19}, "initial-state_part_in_r²SCAN_eV": -0.21, "final-state_part_in_r²SCAN_eV": 0.09}], "in_r²SCAN": {"bader_charge_without_and_with_the_hole_e": [-1.27, -0.79], "correction_for_the_hole's_images_already_included_eV": 3.14}}, {"line": "O 1s", "atom": "O6", "which_is": "surface O bonded to H and Zn", "atoms_like_it_with_itself": 1, "bond_lengths_ang": {"H": [0.96], "Zn": [1.95]}, "hydrogen_bonds": ["accepted from O, 1.53 Å from the H"], "height_over_the_clean_face's_outermost_heavy_atom_ang": 0.6, "binding_energy_eV": {"r²SCAN": 534.13, "HSE06": 534.07, "PBEsol": 534.19}, "shifts": [{"from": "the substrate's own line", "eV": {"r²SCAN": 0.85, "HSE06": 0.95, "PBEsol": 0.66}, "initial-state_part_in_r²SCAN_eV": -0.3, "final-state_part_in_r²SCAN_eV": 1.15}], "in_r²SCAN": {"bader_charge_without_and_with_the_hole_e": [-1.29, -0.8], "correction_for_the_hole's_images_already_included_eV": 3.1}}, {"line": "Zn 2p3/2", "atom": "Zn7", "which_is": "surface Zn bonded to 4 O", "atoms_like_it_with_itself": 2, "bond_lengths_ang": {"O": [1.97, 1.97, 2.05, 2.05]}, "height_over_the_clean_face's_outermost_heavy_atom_ang": -1.3, "binding_energy_eV": {"r²SCAN": 1024.48, "HSE06": 1024.55, "PBEsol": 1024.43}, "shifts": [{"from": "the substrate's own line", "eV": {"r²SCAN": 0.41, "HSE06": 0.49, "PBEsol": 0.34}, "initial-state_part_in_r²SCAN_eV": 0.31, "final-state_part_in_r²SCAN_eV": 0.1}], "in_r²SCAN": {"bader_charge_without_and_with_the_hole_e": [1.28, 1.84], "range_of_the_like_atoms'_initial-state_shifts_from_this_one_eV": [0.0, 0.16], "correction_for_the_hole's_images_already_included_eV": 2.92}}], "agreement_of_the_functionals": {"shifts_whose_sign_they_agree_on": 6, "shifts_whose_sign_they_disagree_on": 0, "other_shifts_within_0.1_eV_of_zero_in_one_or_more": 2, "their_mean_span": "0.17 eV, or 13% of the shifts' mean size"}, "clean_face's_top_atoms'_binding_energies_in_r²SCAN_eV": ["O bonded to H and 3 Zn, 0.0 Å deep: 534.63", "Zn bonded to 5 O, 1.1 Å deep: 1024.53", "Zn bonded to 4 O, 1.4 Å deep: 1024.38", "O bonded to 4 Zn, 1.7 Å deep: 533.29", "O bonded to 4 Zn, 2.1 Å deep: 533.06"], "structure": {"about": "In Å, with z along the outward normal. The atoms with lines are numbered, and the rest of the species and the slab's nearest atoms follow.", "cell_ang": [[11.174, 0.0, 0.0], [-5.587, 9.677, 0.0], [0.0, 0.0, 25.0]], "atoms": ["Sn1 0.00 0.00 0.00", "O2 -1.71 -0.24 -1.04", "C3 0.42 -1.81 1.05", "Zn4 -1.46 0.11 -3.03", "O5 1.23 0.17 -1.50", "O6 -1.81 -2.78 -1.12", "Zn7 1.41 -1.23 -2.99", "H 0.09 -1.76 2.09", "H 1.50 -1.99 1.02", "H -0.11 -2.60 0.53", "C -0.27 1.81 1.12", "H -0.50 1.58 2.16", "H 0.64 2.40 1.08", "H -1.10 2.36 0.68", "H -1.87 -1.26 -1.03", "H -2.69 -3.13 -0.93", "O -3.32 0.07 -3.63", "O -0.48 1.66 -3.69", "Zn -1.50 -3.02 -3.03", "O 2.46 0.27 -3.72", "O -0.44 -1.46 -3.64", "O 2.26 -3.05 -3.36", "Zn 1.34 1.75 -2.82", "H 0.11 3.58 -0.79", "O 0.23 3.43 -1.73", "O -3.40 -3.10 -3.61", "Zn -3.28 0.12 -5.58", "Zn 2.34 0.18 -5.65", "Zn -0.50 -1.46 -5.62", "Zn -4.41 -1.49 -2.92", "Zn 2.29 -3.07 -5.45", "O 1.40 -1.47 -6.20", "H -5.65 4.17 -0.84", "Zn -1.31 3.33 -3.09", "Zn -0.49 1.74 -5.65", "Zn -4.31 1.68 -2.98", "O -1.44 0.14 -6.29", "Zn 4.30 0.26 -3.17", "Zn 4.22 -3.06 -3.10"]}, "run_times": ["the ground state of a slab in VASP, in PBEsol and then r²SCAN and then HSE06, with its answer to a field (124 atoms): 2,227 s on 16 vCPUs (AMD EPYC).", "a core hole of a slab in VASP, in PBEsol and then r²SCAN and then HSE06, 7 runs (124 atoms): 1,216 to 1,985 s each on 16 vCPUs (AMD EPYC, Intel Xeon)."]}